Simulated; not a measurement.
{"formula": "BeGeSb2", "space_group": "I-42d", "property": "band gap", "method": {"name": "HSE06, without phonons or spin–orbit coupling, but for the values that name the coupling", "program": "dft"}, "notes": ["HSE06's band edges were sought on its k-mesh, at points where the ground state's bands lie at or near their edges, and where its own levels pointed to a narrower gap. So a place that symmetry doesn't fix is usually taken from those bands, and is only rough.", "The change that spin–orbit coupling makes to the gap is from HSE06 made self-consistent with it.", "In our tests on 16 gaps under 4 eV, HSE06 with the coupling was 0.2 eV narrower than measured on average, and it can be 1 eV narrower in an ionic crystal.", "Coordinates of k are in the reciprocal axes of the conventional cell."], "structure": {"cell": {"a": 5.845, "c": 11.744}, "sites": [["Be", "4a", 0, 0, 0], ["Ge", "4b", 0, 0, 0.5], ["Sb", "8d", 0.22, 0.25, 0.125]], "relaxed_in": "r²SCAN+rVV10", "starting_structure": "a calculated one from the Alexandria database"}, "values": {"band_gap_eV": 0.51, "gap_type": "indirect", "valence_top_at": "Γ", "conduction_bottom_at": "near k = (0, 0, 0.89)", "least_direct_gap_eV": 0.92, "least_direct_gap_at": "Γ", "band_gap_with_spin_orbit_eV": 0.31, "least_direct_gap_with_spin_orbit_eV": 0.71}, "ground_state": {"method": "r²SCAN+rVV10", "program": "dft", "energy_above_hull_meV_per_atom": 15, "band_gap_eV": 0.17, "band_gap_with_spin_orbit_eV": 0.0, "magnetic_order": "none"}, "notes_on_the_results": {"on_the_method": {"known_error": "In our tests on 27 semiconductors to which it gave under 1 eV, HSE06 missed the measured gap by 0.2 eV on average."}}, "run_times": {"this_property": ["HSE06 single point with band energies, 3 runs (8 atoms): from 10 s (16 k-points, bands at 1 k-point) to 23 s (75 k-points, bands at 3 k-points) on 16 vCPUs (AMD EPYC), summing to 49 s.", "HSE06+SOC single point with band energies (8 atoms, 16 k-points, bands at 1 k-point): 55 s on 16 vCPUs (AMD EPYC).", "Together these used 28 vCPU-minutes."]}}